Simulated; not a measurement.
{"series": "Co through monolayer h-BN with no defect, under biaxial tension", "what_changes": "the strain", "about": "These values are gathered from the members' own records, and the series may have further members that aren't given here. A pair of members is compared in the methods that have both. The methods disagree on it if two put it in opposite orders, each by more than any stated margin, and it's otherwise too close to tell if one is within that margin. Signs are counted likewise. A percentage is null where the mean size is within the margin. Agreement between methods doesn't show that they're right.", "quantities": [{"quantity": "the barrier for one neutral atom to pass through, from where it lands on the upper face (0 where it falls into the opening; a low one can hide a deep trap, as it leaves out the energy to get away), in eV", "methods_and_checks": ["Plane-wave PAW DFT in our DFT code, on a neutral, free-standing sheet. r²SCAN+rVV10 (in TaS₂ and NbS₂, rev-vdW-DF2) relaxed the minima and paths, which the learned potential PET-MAD-S 1.6 proposed, and the other functionals are single points at its structures. The barriers are unchecked, as we found no measured one for a metal's passage through a known opening. Against related measurements, mostly on supported sheets or bulk crystals, r²SCAN+rVV10 missed two of our marks. Taking a top under the free atom's energy plus 0.3 eV as passable, it gave 4 of 5 reported outcomes (3 of them inferred with DFT's help), but not the only one that was blocked, Au at bilayer silica. For K on graphene it gave a binding 46% (0.46 eV) stronger, and a height just over 7% lower, than those on graphite, against marks of 25% and 7%. It met our marks on 6 bond lengths in graphene's holes (1.2% off on average; 4 are EXAFS fits of N-doped carbon powders) and on adatoms' sites and magnetism (5 of 6 right, but not Co's site). The search can miss a lower path or minimum. A second one, with other random starts and twice the effort, moved 5 of 58 random cases' barriers by over 0.1 eV: one down by 0.4 eV (53%), and four up by 8 to 14%. Another learned potential led DFT to a barrier over 0.1 eV lower in 2 of 27 (by 4 to 5%), and to such a deeper minimum in 1 of 28 (by 7% of its binding). Cells about twice as large moved 10 barriers by 0.05 eV on average (1.5% of their mean, but 45% of the smallest), and their binding energies by up to 7%, though the cases that depend most on the k-mesh weren't among them. In 4 cases VASP, on the same structures, differed by up to 0.02 eV in the barrier (at most 8%) and up to 0.13 eV in the binding energy (29% of that one)."], "members": [{"member": "0%", "note": "In r²SCAN+rVV10 the cell's moment is 3 μB at the upper landing and 1 at the top, so the barrier assumes that the spin changes freely on the way.", "r²SCAN+rVV10": 5.49, "HSE06+rVV10": 6.22, "rev-vdW-DF2": 4.63, "RPBE": 4.53}, {"member": "2%", "note": "In r²SCAN+rVV10 the cell's moment is 3 μB at the upper landing and 1 at the top, so the barrier assumes that the spin changes freely on the way.", "r²SCAN+rVV10": 5.15, "HSE06+rVV10": 5.66, "rev-vdW-DF2": 4.55, "RPBE": 4.82}, {"member": "4%", "note": "In r²SCAN+rVV10 the cell's moment is 3 μB at the upper landing and 1 at the top, so the barrier assumes that the spin changes freely on the way.", "r²SCAN+rVV10": 3.83, "HSE06+rVV10": 4.19, "rev-vdW-DF2": 3.39, "RPBE": 3.87}, {"member": "6%", "note": "In r²SCAN+rVV10 the cell's moment is 3 μB at the upper landing and 1 at the top, so the barrier assumes that the spin changes freely on the way.", "r²SCAN+rVV10": 2.05, "HSE06+rVV10": 2.35, "rev-vdW-DF2": 1.7, "RPBE": 2.33}], "agreement": {"margin": 0.1, "all methods": {"on_each_member's_sign": {"agree": 4, "disagree": 0}, "on_each_pair's_order": {"agree": 5, "disagree": 1}}, "HSE06+rVV10 against r²SCAN+rVV10": {"on_each_member's_sign": {"agree": 4, "disagree": 0}, "on_each_pair's_order": {"agree": 6, "disagree": 0}, "mean_difference": 0.475, "mean_absolute_difference_as_percent_of_the_mean_size": 11.5, "mean_absolute_difference_in_changes_between_members_as_percent_of_their_mean_size": 12.4}, "rev-vdW-DF2 against r²SCAN+rVV10": {"on_each_member's_sign": {"agree": 4, "disagree": 0}, "on_each_pair's_order": {"agree": 5, "disagree": 0, "too_close_to_tell": 1}, "mean_difference": -0.563, "mean_absolute_difference_as_percent_of_the_mean_size": 13.6, "mean_absolute_difference_in_changes_between_members_as_percent_of_their_mean_size": 14.5}, "RPBE against r²SCAN+rVV10": {"on_each_member's_sign": {"agree": 4, "disagree": 0}, "on_each_pair's_order": {"agree": 5, "disagree": 1}, "mean_difference": -0.242, "mean_absolute_difference_as_percent_of_the_mean_size": 9.7, "mean_absolute_difference_in_changes_between_members_as_percent_of_their_mean_size": 35.1}}}, {"quantity": "the atom's binding energy in the deepest minimum that was found at the opening with the sheet's atoms in their places, from the free atom (positive where it binds), in eV", "methods_and_checks": ["Plane-wave PAW DFT in our DFT code, on a neutral, free-standing sheet. r²SCAN+rVV10 (in TaS₂ and NbS₂, rev-vdW-DF2) relaxed the minima and paths, which the learned potential PET-MAD-S 1.6 proposed, and the other functionals are single points at its structures. The barriers are unchecked, as we found no measured one for a metal's passage through a known opening. Against related measurements, mostly on supported sheets or bulk crystals, r²SCAN+rVV10 missed two of our marks. Taking a top under the free atom's energy plus 0.3 eV as passable, it gave 4 of 5 reported outcomes (3 of them inferred with DFT's help), but not the only one that was blocked, Au at bilayer silica. For K on graphene it gave a binding 46% (0.46 eV) stronger, and a height just over 7% lower, than those on graphite, against marks of 25% and 7%. It met our marks on 6 bond lengths in graphene's holes (1.2% off on average; 4 are EXAFS fits of N-doped carbon powders) and on adatoms' sites and magnetism (5 of 6 right, but not Co's site). The search can miss a lower path or minimum. A second one, with other random starts and twice the effort, moved 5 of 58 random cases' barriers by over 0.1 eV: one down by 0.4 eV (53%), and four up by 8 to 14%. Another learned potential led DFT to a barrier over 0.1 eV lower in 2 of 27 (by 4 to 5%), and to such a deeper minimum in 1 of 28 (by 7% of its binding). Cells about twice as large moved 10 barriers by 0.05 eV on average (1.5% of their mean, but 45% of the smallest), and their binding energies by up to 7%, though the cases that depend most on the k-mesh weren't among them. In 4 cases VASP, on the same structures, differed by up to 0.02 eV in the barrier (at most 8%) and up to 0.13 eV in the binding energy (29% of that one)."], "members": [{"member": "0%", "r²SCAN+rVV10": 0.76, "HSE06+rVV10": 0.26, "rev-vdW-DF2": 0.56, "RPBE": 0.0}, {"member": "2%", "r²SCAN+rVV10": 0.83, "HSE06+rVV10": 0.32, "rev-vdW-DF2": 0.63, "RPBE": 0.08}, {"member": "4%", "r²SCAN+rVV10": 0.91, "HSE06+rVV10": 0.39, "rev-vdW-DF2": 0.71, "RPBE": 0.17}, {"member": "6%", "r²SCAN+rVV10": 1.01, "HSE06+rVV10": 0.46, "rev-vdW-DF2": 0.79, "RPBE": 0.27}], "agreement": {"margin": 0.1, "all methods": {"on_each_member's_sign": {"agree": 2, "disagree": 0, "too_close_to_tell": 2}, "on_each_pair's_order": {"agree": 3, "disagree": 0, "too_close_to_tell": 3}}, "HSE06+rVV10 against r²SCAN+rVV10": {"on_each_member's_sign": {"agree": 4, "disagree": 0}, "on_each_pair's_order": {"agree": 3, "disagree": 0, "too_close_to_tell": 3}, "mean_difference": -0.52, "mean_absolute_difference_as_percent_of_the_mean_size": 59.3, "mean_absolute_difference_in_changes_between_members_as_percent_of_their_mean_size": 19.3}, "rev-vdW-DF2 against r²SCAN+rVV10": {"on_each_member's_sign": {"agree": 4, "disagree": 0}, "on_each_pair's_order": {"agree": 3, "disagree": 0, "too_close_to_tell": 3}, "mean_difference": -0.205, "mean_absolute_difference_as_percent_of_the_mean_size": 23.4, "mean_absolute_difference_in_changes_between_members_as_percent_of_their_mean_size": 7.2}, "RPBE against r²SCAN+rVV10": {"on_each_member's_sign": {"agree": 2, "disagree": 0, "too_close_to_tell": 2}, "on_each_pair's_order": {"agree": 3, "disagree": 0, "too_close_to_tell": 3}, "mean_difference": -0.748, "mean_absolute_difference_as_percent_of_the_mean_size": 85.2, "mean_absolute_difference_in_changes_between_members_as_percent_of_their_mean_size": 8.4}}}]}